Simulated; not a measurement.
{"formula": "Ga0.75Fe0.25P", "space_group": "F-43m", "property": "random alloy", "of": {"alloy": "Ga1-xFexP", "x": 0.25}, "method": {"name": "r²SCAN on a special quasirandom cell of 64 atoms, at 0 K and without the entropy of mixing; the gap is HSE06's without spin–orbit coupling, from that cell's highest filled level to its lowest empty one", "program": "The DFT code, and icet 4.0 for the arrangement", "known_error": "In our tests on 44 magnetic insulators of 3d metals, HSE06 missed the measured gap, mostly an edge of absorption, by 0.7 eV on average, and was usually too wide."}, "notes": ["The gap is that of one small arrangement, whose outermost levels may lie on a few atoms, so it can differ in a larger cell.", "The cell's spins were started in the antiferromagnetic order that was found for FeP. No other start was tried, so a lower state may exist, and a real alloy's spins may be disordered. The mixing energy is taken from each end member's own lowest state, which for GaP has no moments.", "Without a U, r²SCAN's gap in a compound with moments on an open d shell can be several times too narrow, or missing.", "HSE06 can hold up the moments of an open d shell, and open a false gap in a compound that is really a metal, or make a real gap far too wide.", "r²SCAN can choose the wrong magnetic order for an end member, or give one to a crystal that really has none.", "The distances are means over each shared site's 4 nearest atoms.", "r²SCAN puts the magnetic metals Cr, Fe and Co too low in energy beside many of their compounds, so one that has been made can seem unstable, most of all where that element is among its competing phases. In our tests, the formation energies of CoSb, Co₂P, Zr₂Co, HfCo₂, FeGe, FeSi and Cr₃Si lay about 0.1 to 0.2 eV per atom above measured ones, but those of Pt's alloys with Cr or Fe (CrPt₃, FePt, FePt₃ and Fe₃Pt) lay about as far below."], "caution": "Some of these results are doubtful; see the notes after them.", "structure": {"cell": {"a": 5.431}, "sites": [[{"Ga": 0.75, "Fe": 0.25}, "4a", 0, 0, 0], ["P", "4c", 0.25, 0.25, 0.25]], "relaxed_in": "r²SCAN", "starting_structure": "one between the relaxed GaP and FeP, both begun in the structure of GaP, which is a measured one from the Crystallography Open Database"}, "values": {"band_gap_eV": 1.06, "mixing_energy_meV_per_atom": 37.7, "interaction_parameter_eV_per_shared_site": 0.403, "formation_energy_eV_per_atom": -0.338, "net_spin_moment_μB_per_atom": null, "mean_sizes_of_spin_moments_in_atomic_spheres_μB": {"Fe": 3.31}, "density_g_per_cm3": 4.03, "volume_Å3_per_atom": 20.02, "volume_above_vegards_law_percent": 3.5, "mean_nearest_neighbour_distances_Å": {"Ga–P": 2.36, "Fe–P": 2.33}}, "ground_state": {"method": "r²SCAN", "program": "dft", "energy_above_hull_meV_per_atom": 169}, "notes_on_the_results": {"notes": ["FeP relaxes far from this structure, into space group I-4m2, and the mixing energy and Vegard's law are taken from that form.", "By a learned potential, FeP would distort in this structure and gain 203 meV per atom. Its energy and volume leave that out, while the alloy's cell was free to distort, so the mixing energy may be too low, and the departure from Vegard's law may be the distortion's.", "Among measured and predicted phases the hull is of GaP (F-43m) and FeP (Pnma), and lies 131 meV per atom below those end members.", "The cell's net moment of 0.16 μB per atom doesn't count as a value, since it depends on how this one arrangement shares the atoms between the two directions of spin.", "The structure is the supercell's average, in GaP's symmetry, and the atoms lie up to 0.08 Å from its sites. A learned potential took the relaxation's first steps, and DFT finished it.", "The formation energy is relative to ferromagnetic bcc Fe, α-Ga and black P (measured enthalpies usually start from red P or else from white P, which lies higher)."]}, "run_times": {"this_property": ["r²SCAN single point, 2 runs (2 atoms): 5 s (1,024 k-points) and 6 s (6×6×6 k-mesh, spin-polarised) on 4 vCPUs (Intel Xeon).", "r²SCAN relaxation (2 atoms, 6×6×6 k-mesh, 4 steps): 5 s on 4 vCPUs (Intel Xeon).", "r²SCAN single point with band energies, 3 runs (2 atoms, 6×6×6 k-mesh): from 4 s (bands at 69 k-points) to 5 s (bands at 13 k-points) on 4 vCPUs (Intel Xeon), summing to 13 s.", "The learned potential PET-OMat, first guess at the structure, which DFT may not use (2 atoms): 13 s on 4 vCPUs (AMD EPYC).", "r²SCAN single point, 23 runs: from 3 s (2 atoms, 12×12×12 k-mesh, light settings) to 30 s (8 atoms, 600 k-points, spin-polarised) on 4 vCPUs (Intel Xeon), summing to 3.9 min.", "r²SCAN single point (64 atoms, 72 k-points, spin-polarised): 9.7 min on 16 vCPUs (Intel Xeon).", "r²SCAN relaxation, 11 runs: from 5 s (2 atoms, 11×11×11 k-mesh, 2 steps) to 40 s (4 atoms, 576 k-points, spin-polarised, 6 steps) on 4 vCPUs (Intel Xeon), summing to 2.9 min.", "r²SCAN relaxation, 5 runs (spin-polarised): from 13 s (4 atoms, 3,584 k-points, 5 steps) to 2.8 min (64 atoms, 36 k-points, 4 steps) on 16 vCPUs, summing to 4.1 min.", "r²SCAN single point with band energies, 3 runs (spin-polarised): from 10 s (4 atoms, 3,150 k-points, bands at 288 k-points) to 29 min (64 atoms, 72 k-points, bands at 107 k-points) on 16 vCPUs, summing to 36 min.", "The learned potential PET-OMat, relaxations of the shaken end members, with the choice of their supercell (64 atoms): 90 s on 4 vCPUs (Intel Xeon).", "icet and the learned potential PET-OMat, search for a special quasirandom structure, and its relaxation to start DFT from (64 atoms): 45 s on 4 vCPUs (Intel Xeon).", "r²SCAN relaxation, unconverged (64 atoms, 36 k-points, spin-polarised, 6 steps): 17 min on 16 vCPUs (Intel Xeon).", "HSE06 single point with band energies, 2 runs (64 atoms, 4 k-points, bands at 3 k-points, spin-polarised): 4.9 to 11 min each on 32 vCPUs (Intel Xeon).", "HSE06 single point (64 atoms, 4 k-points, spin-polarised): 3.0 min on 32 vCPUs (Intel Xeon).", "Together these used 28 vCPU-hours.", "Its runs, timed or not, include those on its pure end members."]}}